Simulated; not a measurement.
{"formula": "CaIrSi3", "space_group": "I4mm", "property": "electron–phonon coupling and superconductivity", "method": {"name": "Harmonic phonons and their coupling to the electrons by linear response in PBEsol, with spin–orbit coupling, and then the isotropic Eliashberg equations, with an assumed μ* of 0.13, the conventional value (arXiv:cond-mat/9604124), which we take at the phonons' root mean square energy", "program": "dft", "known_error": "In our tests on 11 heavy superconductors it gave 0.4 to 3.4 times the measured transition temperatures, and typically 0.8 times."}, "notes": ["The mesh of phonons stands for a supercell 12 Å wide. The electrons' smearing of 0.4 eV, with which the phonons were calculated, can hide a weak charge-density wave. For the sums over the Fermi surface, the phonons and their coupling were interpolated onto a much denser mesh.", "Our own script gets the gap at 0 K, which is Δ and not 2Δ, from the isotropic transition by Mitrović's fit, the coherence length from that gap, and the penetration depth from λ and the plasma energy, as means over directions for a crystal without defects.", "It's in PBEsol since the DFT code's linear response in r²SCAN doesn't take spin–orbit coupling."], "caution": "Some of these results are doubtful; see the notes after them.", "values": {"electron_phonon_coupling_lambda": 0.55, "lambda_by_the_element_that_moves": {"Ca": 0.09, "Ir": 0.16, "Si": 0.3}, "three_lowest_branches_share_of_lambda_percent": 35, "most_strongly_coupled_share_of_the_zone_that_gives_half_of_lambda_percent": 45, "superconducting_temperature_K": 2.3, "superconducting_temperature_at_other_mu_star_K": {"0.10": 3.6, "0.16": 1.3}, "superconducting_temperature_anisotropic_K": 2.4, "superconducting_temperature_by_mcmillans_formula_K": 2.7, "superconducting_temperature_by_allen_and_dynes_formula_K": 2.7, "superconducting_gap_meV": 0.35, "gap_spread_percent": 36, "london_penetration_depth_nm": 57, "coherence_length_nm": 220, "sommerfeld_coefficient_with_phonon_enhancement_mJ_per_K2_per_mol_of_formula_units": 7.1, "states_of_both_spins_at_fermi_level_per_eV_per_atom": 0.39, "plasma_energy_eV": 4.3, "root_mean_square_fermi_speed_1e6_m_per_s": 0.56, "coupling_weighted_logarithmic_mean_phonon_energy_meV": 20, "coupling_weighted_root_mean_square_phonon_energy_meV": 26, "lambda_times_mean_square_phonon_energy_meV2": 380, "phonon_energy_below_which_half_of_lambda_lies_meV": 21, "highest_phonon_energy_meV": 55}, "measured": ["The measured electron–phonon coupling is 0.56, by McMillan's formula, from the critical temperature, on single crystals (Eguchi et al., arXiv:1208.4226, 2012).", "The measured superconducting critical temperature is 3.6 K, from the specific heat's onset, on a multiphase polycrystal (Eguchi et al., arXiv:1006.4807, 2010).", "The measured Sommerfeld coefficient is 6.6 mJ/K² per mole of formula units, from 0.35 to 5 K, by heat capacity, on single crystals (Eguchi et al., arXiv:1208.4226, 2012).", "The coupling isn't measured directly. It is fitted to a tunnelling spectrum, or worked out from the critical temperature with an assumed Coulomb repulsion.", "A measured coefficient includes the enhancement of the electrons' mass by phonons and by spin fluctuations.", "Measured: Sommerfeld coefficient 1.32 mJ/(K² mol of atoms) (from 0.35 to 5 K, by heat capacity, on single crystals).", "Measured: electron–phonon coupling constant 0.56 (noncentrosymmetric tetragonal, CeIrSi3 structure type, single crystal, by McMillan's formula, specific heat with McMillan inversion)."], "structure": {"cell": {"a": 4.184, "c": 9.884}, "sites": [["Ca", "2a", 0, 0, 0], ["Ir", "2a", 0, 0, 0.3523], ["Si", "2a", 0, 0, 0.5901], ["Si", "4b", 0, 0.5, 0.2405]], "relaxed_in": "r²SCAN", "starting_structure": "a calculated one from the Materials Project"}, "ground_state": {"method": "r²SCAN", "program": "dft", "energy_above_hull_meV_per_atom": 0, "magnetic_order": "none"}, "notes_on_the_results": {"notes": ["The values aren't for the structure given, but for the one to which it relaxes again in PBEsol without spin–orbit coupling, where its volume is 1.2% smaller.", "The anisotropic transition temperature is from equations that let the gap vary over the Fermi surface, and follow the density of states away from the Fermi level. At a quarter of that temperature, the middle 90% of the states at the Fermi level have gaps of 0.31 to 0.44 meV, a spread of 36% of their mean.", "With an eighth of the points on the mesh for the Fermi surface, λ comes out 1% lower, and the transition 0.1 K lower. The full mesh's density of states is within 3% of the converged one. The phonons' own mesh wasn't refined. At q = (0.5, 0, 0.5) in the reciprocal axes of the cell that is given, where a distortion would double the primitive cell, the phonons are merely interpolated, so an instability there could be missed."]}, "run_times": {"this_property": ["PBEsol single point, 2 runs (5 atoms): 6 s (128 k-points) and 11 s (1,125 k-points) on 4 vCPUs (AMD EPYC).", "PBEsol relaxation, 2 runs (5 atoms): 15 s (512 k-points, 6 steps) and 16 s (1,125 k-points, 5 steps) on 4 vCPUs (AMD EPYC).", "PBEsol+SOC DFPT electron–phonon coupling with its ground state, Boltzmann resistivity and Eliashberg equations (5 atoms, 432 k-points, 16-point q-mesh, 16,000-point fine k- and q-mesh): 32 min on 60 vCPUs (AMD EPYC).", "Together these used 32 vCPU-hours."]}}